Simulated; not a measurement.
{"material": "amorphous Sm₀.₇Mg₀.₃O₁.₃₅ on GaN", "family": "amorphous insulators on GaN and silicon carbide", "design": {"channel": "GaN", "host": "Sm", "guest": "Mg", "share": 0.3, "nitrogen": 0}, "what": "one cell of amorphous Sm₀.₇Mg₀.₃O₁.₃₅", "formula": "Mg13Sm30O58", "method": "Quenched from the melt with the learned potential PET-MAD, which also gave the vibrations, and relaxed with its cell in r²SCAN (our DFT code). The gap with vibrations is from one snapshot, so its difference from the gap at rest is noisy. A gap is at Γ. It passes over one filled level for every 20 anions, and up to as many empty ones that are spread over fewer than ten atoms. The optical permittivity is from r²SCAN in VASP.", "check_against_measurements": {"summary": "Barriers for holes were compared with 18 photoemission values from three groups, mostly of simple oxides on GaN. A change of insulator within one group's values was 0.63 eV off, against 1.03 eV for predicting no change, but among the metal oxides alone it was hardly better than predicting no change. Barriers for electrons failed the same check (1.6 eV off, no better than no change), and oxynitrides, the interface's own dipole and the other properties are unchecked.", "properties": {"barrier for holes": {"bar": "missed, with an error in a change of 0.63 eV, where 0.5 was allowed and predicting no change gives 1.03", "least_change_taken_as_resolved": "0.65 eV"}}, "failed": {"barrier for electrons": "an error in a change of 1.63 eV, against a bar of 0.50 and 1.60 for predicting no change"}}, "known_limit": "Against 12 measured cases on GaN and SiC, ten of this method's conduction edges were within about 0.8 eV, as often high as low. MgO's was about 3 eV too low, and that of an oxide of Al and Ti 1.5 eV too high. So a change in the barrier for electrons between insulators was no better than predicting none. Where our DFT code holds a lanthanide's 4f shell in the core, it uses pslibrary's PAW files with an added f projector. That projector was set by agreement with VASP, so a repeat in VASP isn't wholly independent.", "caveats": ["The learned potential treated Sm as Y. DFT has Sm with its 4f shell in the core, so the edges leave out any 4f levels.", "By our own rule, a cell is partly crystallised if its cations' strongest Bragg peak is over half a perfect crystal's. Glassy ones have 0.15 to 0.4 of it, and some lie between.", "The hybrid's gaps of these glasses can miss those of real films by about 2 eV either way. Silica's is 9.9 eV against a measured 8.9 (Afanas'ev and Stesmans, 2000), and MgO's barriers on GaN are 2.3 eV for holes and 0.1 for electrons, against a measured 1.2 and 2.8 (Supardan and colleagues, 2019)."], "quench_ps": 13.8, "partly_crystallised": false, "density_g_cm3": 6.208, "optical_permittivity_zz": 3.776, "gap_ev": {"r2scan": 3.806, "hse06": 4.751, "dielectric_dependent_pbe0": 5.611, "dielectric_dependent_pbe0_with_vibrations": 5.325}, "cations": {"Mg": {"anions_around": 4.462, "median_bond_angstrom": 2.015}, "Sm": {"anions_around": 5.967, "median_bond_angstrom": 2.352}}, "largest_force_left_ev_angstrom": 0.053, "structure_from_learned_potential": {"lattice_angstrom": [[11.283, 0.0, 0.0], [0.0, 11.283, 0.0], [0.0, 0.0, 11.283]], "sites_fractional": [["O", 0.0712, 0.6792, 0.9115], ["O", 0.9423, 0.4088, 0.3799], ["Sm", 0.4169, 0.3312, 0.856], ["O", 0.8829, 0.8451, 0.7214], ["Sm", 0.4763, 0.4595, 0.1369], ["Sm", 0.7227, 0.9215, 0.0982], ["O", 0.9714, 0.6184, 0.6687], ["Sm", 0.181, 0.8253, 0.4766], ["O", 0.1849, 0.9342, 0.8248], ["O", 0.2051, 0.1792, 0.617], ["Mg", 0.8131, 0.7919, 0.8686], ["O", 0.8254, 0.232, 0.2222], ["Sm", 0.1137, 0.0917, 0.4603], ["Sm", 0.5721, 0.0102, 0.841], ["O", 0.5334, 0.6294, 0.0407], ["Mg", 0.6761, 0.6285, 0.1423], ["Mg", 0.895, 0.2934, 0.508], ["Sm", 0.1309, 0.3236, 0.965], ["O", 0.0208, 0.6889, 0.1659], ["Sm", 0.6077, 0.8978, 0.569], ["O", 0.5373, 0.3297, 0.0045], ["Sm", 0.389, 0.1158, 0.5811], ["Sm", 0.8831, 0.4717, 0.7606], ["Mg", 0.3391, 0.8567, 0.7777], ["O", 0.648, 0.7069, 0.6618], ["O", 0.3655, 0.228, 0.3975], ["O", 0.5665, 0.087, 0.4751], ["O", 0.3308, 0.455, 0.2808], ["O", 0.7937, 0.8905, 0.4728], ["O", 0.4415, 0.5741, 0.5054], ["Sm", 0.9264, 0.5516, 0.0416], ["O", 0.0745, 0.9469, 0.5955], ["O", 0.0032, 0.7117, 0.4512], ["Mg", 0.2383, 0.8262, 0.204], ["O", 0.4149, 0.8435, 0.1965], ["O", 0.2195, 0.4609, 0.5388], ["O", 0.4936, 0.5011, 0.7605], ["O", 0.4547, 0.9479, 0.6824], ["O", 0.5149, 0.8469, 0.4163], ["O", 0.3, 0.4262, 0.0303], ["Sm", 0.275, 0.2634, 0.2383], ["Sm", 0.2463, 0.5921, 0.9274], ["Mg", 0.9754, 0.3173, 0.2395], ["Mg", 0.8895, 0.0001, 0.6243], ["O", 0.7115, 0.0907, 0.971], ["O", 0.7674, 0.555, 0.4869], ["O", 0.994, 0.3732, 0.6266], ["Sm", 0.6623, 0.2231, 0.1128], ["O", 0.4998, 0.1826, 0.756], ["Sm", 0.8987, 0.0813, 0.9103], ["Sm", 0.7687, 0.0856, 0.3644], ["O", 0.3817, 0.6997, 0.8464], ["O", 0.766, 0.7609, 0.1861], ["O", 0.2727, 0.6831, 0.0926], ["O", 0.9202, 0.1228, 0.4865], ["O", 0.5843, 0.5672, 0.2745], ["O", 0.2949, 0.9924, 0.4535], ["O", 0.0459, 0.154, 0.0175], ["Sm", 0.6539, 0.2198, 0.64], ["Mg", 0.0459, 0.8018, 0.03], ["O", 0.9643, 0.111, 0.7455], ["O", 0.2343, 0.7433, 0.6502], ["O", 0.1511, 0.9201, 0.0899], ["Mg", 0.128, 0.0659, 0.7275], ["O", 0.5743, 0.3271, 0.2531], ["O", 0.0998, 0.1985, 0.2897], ["Sm", 0.9173, 0.8027, 0.3018], ["O", 0.8651, 0.9793, 0.2262], ["Mg", 0.3679, 0.4131, 0.4517], ["Sm", 0.0371, 0.0473, 0.1808], ["O", 0.9032, 0.8974, 0.9814], ["Sm", 0.3318, 0.5768, 0.662], ["O", 0.2622, 0.203, 0.8827], ["O", 0.0731, 0.4213, 0.1379], ["Sm", 0.5892, 0.6498, 0.8532], ["Sm", 0.1826, 0.5685, 0.2153], ["O", 0.7834, 0.489, 0.1443], ["O", 0.2373, 0.4421, 0.7905], ["Sm", 0.2678, 0.0371, 0.9838], ["O", 0.6522, 0.8377, 0.92], ["Sm", 0.4475, 0.0001, 0.3045], ["O", 0.7091, 0.0359, 0.6913], ["O", 0.726, 0.3848, 0.6993], ["O", 0.5053, 0.3368, 0.5497], ["O", 0.7936, 0.6157, 0.8932], ["O", 0.2511, 0.7074, 0.3384], ["Sm", 0.8306, 0.7209, 0.5738], ["Mg", 0.4249, 0.7767, 0.0331], ["Sm", 0.0664, 0.7894, 0.7441], ["Mg", 0.5467, 0.2506, 0.4032], ["O", 0.9704, 0.41, 0.9138], ["Mg", 0.1634, 0.3435, 0.6598], ["Sm", 0.7408, 0.4357, 0.3254], ["O", 0.0889, 0.9254, 0.3281], ["O", 0.4169, 0.9295, 0.9347], ["O", 0.7258, 0.2727, 0.4556], ["Sm", 0.6083, 0.5075, 0.5922], ["Sm", 0.0347, 0.5247, 0.5052], ["O", 0.3315, 0.1035, 0.161], ["Sm", 0.4526, 0.6893, 0.343], ["O", 0.6226, 0.0555, 0.2174]]}, "structure_after_r2scan": {"lattice_angstrom": [[11.461, -0.129, -0.393], [-0.129, 11.39, -0.037], [-0.393, -0.037, 11.806]], "sites_fractional": [["O", 0.0674, 0.7082, 0.8886], ["O", 0.9421, 0.4018, 0.386], ["Sm", 0.4115, 0.3304, 0.8489], ["O", 0.8865, 0.8692, 0.7338], ["Sm", 0.4697, 0.4537, 0.1424], ["Sm", 0.7212, 0.914, 0.0931], ["O", 0.982, 0.639, 0.6578], ["Sm", 0.1903, 0.8206, 0.4689], ["O", 0.2123, 0.9523, 0.81], ["O", 0.2104, 0.1849, 0.6183], ["Mg", 0.8236, 0.787, 0.8644], ["O", 0.8143, 0.2347, 0.2419], ["Sm", 0.118, 0.0927, 0.4532], ["Sm", 0.569, 0.0164, 0.8483], ["O", 0.5316, 0.6329, 0.0465], ["Mg", 0.667, 0.6203, 0.1539], ["Mg", 0.8984, 0.2963, 0.5153], ["Sm", 0.1107, 0.312, 0.977], ["O", 0.0293, 0.6836, 0.1451], ["Sm", 0.6098, 0.8994, 0.5832], ["O", 0.5173, 0.3232, 0.0112], ["Sm", 0.3914, 0.1172, 0.5823], ["Sm", 0.9012, 0.4978, 0.7597], ["Mg", 0.3465, 0.8512, 0.7787], ["O", 0.6621, 0.7104, 0.6599], ["O", 0.3566, 0.2285, 0.4058], ["O", 0.5641, 0.0882, 0.4783], ["O", 0.3384, 0.4553, 0.2909], ["O", 0.7888, 0.921, 0.4985], ["O", 0.4406, 0.5749, 0.5104], ["Sm", 0.9016, 0.548, 0.0543], ["O", 0.064, 0.9347, 0.5631], ["O", 0.9949, 0.7117, 0.4377], ["Mg", 0.227, 0.8168, 0.1991], ["O", 0.4032, 0.8361, 0.2], ["O", 0.2214, 0.4567, 0.5384], ["O", 0.5021, 0.502, 0.7606], ["O", 0.4576, 0.9441, 0.6895], ["O", 0.5194, 0.8409, 0.4227], ["O", 0.2712, 0.4237, 0.0562], ["Sm", 0.2746, 0.2599, 0.2408], ["Sm", 0.2139, 0.5866, 0.9169], ["Mg", 0.9695, 0.3072, 0.2534], ["Mg", 0.9135, 0.0094, 0.6093], ["O", 0.7106, 0.0871, 0.9838], ["O", 0.7747, 0.5561, 0.491], ["O", 0.9973, 0.3846, 0.6305], ["Sm", 0.658, 0.2196, 0.1185], ["O", 0.4956, 0.1877, 0.7556], ["Sm", 0.8744, 0.0522, 0.869], ["Sm", 0.7648, 0.0814, 0.3708], ["O", 0.3711, 0.6908, 0.8489], ["O", 0.784, 0.7355, 0.1552], ["O", 0.2661, 0.6762, 0.0834], ["O", 0.9312, 0.1338, 0.4858], ["O", 0.5851, 0.5668, 0.2807], ["O", 0.2965, 0.9893, 0.4552], ["O", 0.0029, 0.1523, 0.003], ["Sm", 0.6579, 0.2306, 0.6484], ["Mg", 0.0452, 0.7993, 0.0184], ["O", 0.9889, 0.1078, 0.7396], ["O", 0.242, 0.7507, 0.6467], ["O", 0.1542, 0.9181, 0.077], ["Mg", 0.1565, 0.1056, 0.7562], ["O", 0.5629, 0.3153, 0.2617], ["O", 0.0952, 0.1886, 0.2757], ["Sm", 0.9383, 0.7901, 0.2766], ["O", 0.8604, 0.9703, 0.2348], ["Mg", 0.3653, 0.4133, 0.4588], ["Sm", 0.0221, 0.0387, 0.1568], ["O", 0.9038, 0.8954, 0.9938], ["Sm", 0.337, 0.5796, 0.6667], ["O", 0.2469, 0.1984, 0.8862], ["O", 0.0413, 0.4104, 0.145], ["Sm", 0.5891, 0.6532, 0.8655], ["Sm", 0.1842, 0.5496, 0.1996], ["O", 0.752, 0.4704, 0.1406], ["O", 0.2467, 0.4394, 0.7821], ["Sm", 0.2841, 0.0272, 0.9904], ["O", 0.6674, 0.8426, 0.9014], ["Sm", 0.4504, 0.9947, 0.3066], ["O", 0.7132, 0.055, 0.7228], ["O", 0.7387, 0.3956, 0.7091], ["O", 0.5067, 0.3374, 0.5508], ["O", 0.7961, 0.6162, 0.8919], ["O", 0.2412, 0.6962, 0.3284], ["Sm", 0.838, 0.7353, 0.5616], ["Mg", 0.4117, 0.7635, 0.0416], ["Sm", 0.0779, 0.8191, 0.7318], ["Mg", 0.5413, 0.2512, 0.4119], ["O", 0.0136, 0.4625, 0.9141], ["Mg", 0.1641, 0.3471, 0.6539], ["Sm", 0.738, 0.4268, 0.3325], ["O", 0.1029, 0.9123, 0.3013], ["O", 0.429, 0.9141, 0.9466], ["O", 0.7261, 0.2738, 0.468], ["Sm", 0.6164, 0.5176, 0.5969], ["Sm", 0.0375, 0.5304, 0.5022], ["O", 0.3413, 0.1055, 0.1649], ["Sm", 0.4457, 0.6798, 0.3465], ["O", 0.621, 0.0441, 0.2167]]}, "run_times": ["r²SCAN and HSE06 on the channel's crystal in our DFT code (4 atoms): 11 s on 16 vCPUs (Intel Xeon).", "melt, quench and vibrations of the glass with PET-MAD, 6 runs (101 atoms): 1,497 to 2,161 s each on 4 vCPUs (AMD EPYC).", "r²SCAN relaxation of the glass in our DFT code, 6 runs (101 atoms): 133 to 347 s each on 16 vCPUs (Intel Xeon).", "levels of the glass in our DFT code, once with HSE06 and twice with dielectric-dependent PBE0, 6 runs (101 atoms): 343 to 809 s each on 16 vCPUs (Intel Xeon).", "melt and quench of the insulator on the channel with PET-MAD, 10 runs (285 atoms): 1,226 to 1,801 s each on 16 vCPUs (AMD EPYC, Intel Xeon).", "r²SCAN relaxation of the stack in our DFT code, 10 runs (375 atoms): 490 to 1,207 s each on 16 vCPUs (Intel Xeon)."]}